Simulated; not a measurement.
{"formula": "Zn4B2S6O25", "space_group": "P-3", "property": "effective masses", "method": {"name": "r²SCAN without spin–orbit coupling or phonons, as the bare bands' conductivity masses, averaged over each edge's carriers at 300 K", "program": "The DFT code and BoltzTraP2 26.3.1", "known_error": "We have no test on bands as narrow as its holes', whose masses depend strongly on the functional, and whose real carriers often hop as small polarons, while in our tests the electrons' masses of 12 semiconductors were 8% off HSE06's."}, "notes": ["A carrier's mass is the harmonic mean over directions.", "The distance to the next band is the least at one k-point, among the states within 0.1 eV of the edge.", "The remaining notes are on the crystal's structure and ground state.", "The gap in r²SCAN is typically 20 to 30% too narrow, by our tests."], "values": {"electron_mass_mₑ": 0.6, "electron_masses_by_direction_mₑ": {"in the ab plane": 0.65, "along c": 0.53}, "electron_density_of_states_mass_mₑ": 0.59, "effective_density_of_conduction_states_at_300_K_per_cm3": 1.1e+19, "conduction_bottom_at": "Γ", "distance_to_the_next_conduction_band_eV": 1.19, "hole_mass_mₑ": 12, "hole_masses_by_direction_mₑ": {"in the ab plane": 9.2, "along c": 36}, "hole_density_of_states_mass_mₑ": 15, "effective_density_of_valence_states_at_300_K_per_cm3": 1.5e+21, "valence_top_at": "Γ", "distance_to_the_next_valence_band_eV": 0.0}, "structure": {"cell": {"a": 8.004, "c": 7.501}, "sites": [["Zn", "2d", "1/3", "2/3", 0.0418], ["Zn", "2d", "1/3", "2/3", 0.4501], ["B", "2c", 0, 0, 0.1797], ["S", "6g", 0.0402, 0.3514, 0.7479], ["O", "1a", 0, 0, 0], ["O", "6g", 0.0596, 0.8664, 0.2613], ["O", "6g", 0.1187, 0.6035, 0.2466], ["O", "6g", 0.1571, 0.4187, 0.9096], ["O", "6g", 0.1524, 0.4268, 0.5854]], "relaxed_in": "r²SCAN", "starting_structure": "a calculated one from the Open Quantum Materials Database"}, "ground_state": {"method": "r²SCAN", "program": "dft", "energy_above_hull_meV_per_atom": 0, "magnetic_order": "none"}, "notes_on_the_results": {"notes": ["Two bands meet at the valence top."]}, "run_times": {"this_property": ["r²SCAN single point with band energies, 5 runs (37 atoms, 3×3×3 k-mesh): from 14 s (bands at 28 k-points) to 44 s (bands at 320 k-points) on 16 vCPUs (AMD EPYC), summing to 2.4 min.", "BoltzTraP2, band interpolation and Boltzmann transport (37 atoms, 8 bands, 193 irreducible k-points): 5 s on 4 vCPUs (Intel Xeon).", "Together these used 38 vCPU-minutes."]}}